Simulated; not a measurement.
{"formula": "Mn4Pd5Cu", "space_group": "Pmmm", "property": "relaxed structure and formation energy", "method": {"name": "r²SCAN", "program": "dft", "known_error": "On magnetic metals in our tests, it missed measured formation enthalpies by 0.08 eV per atom and volumes by 2% on average. Its competing phases and elements may have used any of our builds. Put on one zero, their energies agreed within 0.13 meV per atom in nine of ten, but about one magnetic run in fifty ended in another state."}, "notes": ["A learned potential took the relaxation's first steps, and DFT finished it. No distortion of lower symmetry was looked for, except any that an order of spins or orbitals brings, so the crystal may be unstable against one.", "The hull is built from a list of measured and predicted phases of these elements, in the same method. Most of those were relaxed by a learned potential and then loosely by DFT, which in a few left the potential's cell as it was.", "In our tests the cohesive energies of 22 transition metals missed by 0.4 eV per atom on average, and a compound carries its elements' errors in proportion.", "The states at the Fermi level are averaged over about 0.1 eV.", "A label such as Mn1 counts that element's sites, in the structure's order.", "The formation energy is relative to antiferromagnetic δ-Mn (lower in r²SCAN than its usual form), fcc Pd (ferromagnetic in r²SCAN, unlike the real metal; the moments lower that metal by about 10 meV per Pd atom) and fcc Cu.", "Our list of phases has no other structure of this formula, so none was compared.", "r²SCAN can give a metal moments that are too large, or that the real one lacks, and can choose the wrong order.", "r²SCAN's large moments on Mn made several metals' volumes over 5% too large in our tests."], "caution": "Some of these results are doubtful; see the notes after them.", "structure": {"cell": {"a": 2.848, "b": 3.577, "c": 14.172}, "sites": [["Mn", "2q", 0, 0, 0.102], ["Mn", "2q", 0, 0, 0.307], ["Pd", "1f", 0.5, 0.5, 0], ["Pd", "2t", 0.5, 0.5, 0.2019], ["Pd", "2t", 0.5, 0.5, 0.403], ["Cu", "1c", 0, 0, 0.5]], "relaxed_in": "r²SCAN", "before_relaxation": {"source": "a calculated one from the Alexandria database", "space_group": "P4/mmm", "cell": {"a": 3.184, "c": 14.725}, "sites": [["Mn", "2g", 0, 0, 0.1026], ["Mn", "2g", 0, 0, 0.3082], ["Pd", "1c", 0.5, 0.5, 0], ["Pd", "2h", 0.5, 0.5, 0.2036], ["Pd", "2h", 0.5, 0.5, 0.404], ["Cu", "1b", 0, 0, 0.5]]}}, "values": {"formation_energy_eV_per_atom": -0.478, "energy_above_hull_meV_per_atom": 0, "cohesive_energy_eV_per_atom": 4.21, "band_gap_eV": 0.0, "states_at_fermi_level_per_eV_per_atom": 0.17, "unenhanced_sommerfeld_coefficient_mJ_per_K2_per_mol_of_atoms": 0.4, "density_g_per_cm3": 9.38, "volume_Å3_per_atom": 14.43, "magnetic_order": "antiferromagnetic", "kind_of_order_is_decided_in_this_method": true, "net_moment_μB_per_formula_unit": 0.0, "dimensions_of_bonding": 3, "is_polar": false, "nearest_neighbours_Å": {"Mn–Pd": 2.66, "Pd–Cu": 2.67}, "neighbours": {"Mn1": "8 Pd (4 at 2.69 and 4 at 2.70 Å) and 4 Mn (2 at 2.85, 1 at 2.89 and 1 at 2.91 Å) [cuboctahedron]", "Mn2": "8 Pd (4 at 2.66 and 4 at 2.73 Å), 1 Cu at 2.73 Å and 3 Mn (2 at 2.85 and 1 at 2.91 Å) [cuboctahedron]", "Pd1": "8 Mn at 2.70 Å and 4 Pd (2 at 2.85 and 2 at 2.86 Å) [cuboctahedron]", "Pd2": "8 Mn (4 at 2.69 and 4 at 2.73 Å) and 4 Pd (3 at 2.85 and 1 at 2.86 Å) [cuboctahedron]", "Pd3": "4 Mn at 2.66 Å, 4 Cu at 2.67 Å and 4 Pd (1 at 2.75 and 3 at 2.85 Å) [cuboctahedron]", "Cu": "8 Pd at 2.67 Å, 2 Mn at 2.73 Å and 2 Cu at 2.85 Å [cuboctahedron]"}, "lowest_mixture_of_other_formulas": [{"formula": "MnPd", "space_group": "P4/mmm", "share_of_atoms": 0.6, "formation_energy_eV_per_atom": -0.544, "structure_is_from": "the Materials Project"}, {"formula": "MnPd2Cu", "space_group": "P4/mmm", "share_of_atoms": 0.4, "formation_energy_eV_per_atom": -0.364, "structure_is_from": "OQMD"}], "energy_above_that_mixture_meV_per_atom": -6}, "notes_on_the_results": {"notes": ["The crystal's relaxation began in space group P4/mmm with 10 atoms in the primitive cell, and didn't keep that symmetry.", "Against the structure on which the magnetic orders were first compared, the lowest one's relaxation strains the crystal by up to 12.7%.", "Its electrons could fill whole bands, but these overlap the next by at least 1.64 eV."]}, "run_times": {"relaxation_and_ground_state": ["The learned potential PET-OMat, first guess at the structure, which DFT may not use (10 atoms): 7 s on 4 vCPUs (AMD EPYC).", "r²SCAN single point, 15 runs (spin-polarised): from 9 s (10 atoms, 64 k-points) to 42 s (10 atoms, 324 k-points, light settings) on 4 vCPUs, summing to 5.5 min.", "r²SCAN single point, 29 runs (spin-polarised): from 11 s (20 atoms, 200 k-points, light settings) to 40 s (20 atoms, 320 k-points) on 16 vCPUs, summing to 9.7 min.", "r²SCAN relaxation, 13 runs (spin-polarised): from 13 s (10 atoms, 288 k-points, 5 steps) to 3.0 min (20 atoms, 308 k-points, 5 steps) on 16 vCPUs, summing to 11 min.", "r²SCAN single point with band energies (20 atoms, 308 k-points, bands at 150 k-points, spin-polarised): 65 s on 16 vCPUs (AMD EPYC).", "Together these used 6.1 vCPU-hours."]}}